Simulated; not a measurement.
{"formula": "La11Rh4In9", "space_group": "Cmmm", "property": "plasma frequency and Fermi velocity", "method": {"name": "r²SCAN", "program": "The DFT code and BoltzTraP2 26.3.1", "known_error": "In our tests on 28 metals, its plasma frequencies missed the measured ones by 13% in the median and were mostly too high, most of all in the magnets Fe and FeSn, at 1.7 and 2.6 times the measured."}, "notes": ["BoltzTraP2 interpolated the bands from 2754 irreducible k-points. The sums over the Fermi surface are at 300 K, without spin–orbit coupling. The plasma frequency is Drude's, unscreened. All electrons are taken to have one mean free path λ, which isn't calculated. Correlations that make electrons heavier are left out."], "values": {"plasma_frequency_eV": 2.41, "rms_fermi_velocity_1e5_m_per_s": 2.96, "resistivity_times_mean_free_path_1e-16_ohm_m2": 27.5, "lowest_plasma_frequency_eV": 1.62, "highest_plasma_frequency_eV": 3.35, "resistivity_times_mean_free_path_along_best_axis_1e-16_ohm_m2": 15.5, "resistivity_times_mean_free_path_along_worst_axis_1e-16_ohm_m2": 51.9}, "structure": {"cell": {"a": 15.169, "b": 22.534, "c": 3.909}, "sites": [["La", "2a", 0, 0, 0], ["La", "4g", 0.3137, 0, 0], ["La", "4i", 0, 0.1614, 0], ["La", "4i", 0, 0.3754, 0], ["La", "8p", 0.2478, 0.1697, 0], ["Rh", "8q", 0.1584, 0.3956, 0.5], ["In", "2c", 0.5, 0, 0.5], ["In", "8q", 0.0994, 0.2655, 0.5], ["In", "8q", 0.1512, 0.0682, 0.5]], "relaxed_in": "r²SCAN", "starting_structure": "a calculated one from the Alexandria database"}, "ground_state": {"method": "r²SCAN", "program": "dft", "energy_above_hull_meV_per_atom": 0, "magnetic_order": "none"}, "notes_on_the_results": {"notes": ["The plasma frequency is 3.35 eV along c, 1.89 along a and 1.62 along b, with a root mean square of 2.41. On their own k-mesh, these sums have 0.71 states per eV and atom at the Fermi level.", "The resistivity times λ is 15.5 × 10⁻¹⁶ Ω m² along c, 39.9 along a and 51.9 along b, with a harmonic mean of 27.5."]}, "run_times": {"this_property": ["r²SCAN single point with band energies, 15 runs (24 atoms, 90 k-points): from 34 s (bands at 28 k-points) to 4.8 min (bands at 320 k-points) on 16 vCPUs, summing to 33 min.", "BoltzTraP2, band interpolation and Boltzmann transport, 6 runs (24 atoms, 16 bands): from 4 s (28 irreducible k-points) to 58 s (2,754 irreducible k-points) on 4 vCPUs (AMD EPYC), summing to 84 s.", "Together these used 9.0 vCPU-hours."]}}